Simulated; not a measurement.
{"formula": "IrPt5Zn6", "space_group": "P2/m", "property": "Bader charges", "method": {"name": "r²SCAN, with Bader's analysis of the density", "program": "our DFT code", "known_error": "In our tests on over 100 crystals, our DFT code's and VASP's mean charges of an element differed by 0.01 e in the median, and by about 0.3 e at most, in perchlorates, where our DFT code's match a calculation with all the electrons."}, "notes": ["A Bader charge is not an oxidation state: in a salt it's usually smaller, and in an alloy it also counts how the atoms share the space.", "Our own script averages the atoms' charges, and gives any maximum of the density on a bond between two like atoms of a non-metal or metalloid to those atoms.", "Electrons between the atoms, as in an electride, count as an atom's unless the density has a maximum there.", "The values leave out spin–orbit coupling."], "values": {"mean_charges_e": {"Ir": -0.66, "Pt": -0.66, "Zn": 0.66}, "mean_basin_volumes_Å3": {"Ir": 18.1, "Pt": 18.1, "Zn": 10.0}}, "structure": {"cell": {"a": 4.455, "b": 5.745, "c": 6.677, "beta": 99.46}, "sites": [["Ir", "1a", 0, 0, 0], ["Pt", "1b", 0, 0.5, 0], ["Pt", "2m", 0.3321, 0, 0.6659], ["Pt", "2n", 0.3301, 0.5, 0.6633], ["Zn", "2j", 0.5, 0.2473, 0], ["Zn", "4o", 0.1669, 0.2472, 0.3296]], "relaxed_in": "r²SCAN", "starting_structure": "a calculated one from the Alexandria database"}, "ground_state": {"method": "r²SCAN", "program": "our DFT code", "energy_above_hull_meV_per_atom": 15, "magnetic_order": "none"}, "run_times": {"this_property": ["Our DFT code, r²SCAN single point with Bader charges (12 atoms, 528 k-points): 24 s on 16 vCPUs (AMD EPYC)."]}}